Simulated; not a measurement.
{"formula": "CdIn4As4Se", "space_group": "R3m", "property": "point defect", "of": {"defect": "Se vacancy"}, "method": {"name": "r²SCAN+rVV10 supercell at one k-point, searched from several starting structures in PBEsol, corrected for its size, and set against HSE06's band edges", "program": "VASP 6.6.1, with our DFT code for the band edges and the permittivity, and pydefect 0.10.1 for the correction", "known_error": "Seven anion vacancies' levels were 0.6 eV from measured ones on average; formation energies were 0.5 eV off for Schottky and Frenkel pairs, nearly all in halides, and a like calculation of neutral oxygen vacancies was 0.8 eV off."}, "caution": "Some of these results are doubtful; see the notes after them.", "values": {"host_band_gap_eV": 0.43, "stable_charges": [2, 0], "transition_levels": [{"charges": "+2/0", "above_valence_band_eV": 0.07, "below_conduction_band_eV": 0.37}], "formation_energy_with_fermi_level_at_valence_band_top_eV": {"+2": 1.27, "+1": 1.52, "0": 1.41, "-1": 2.48}, "formation_energy_with_fermi_level_in_mid_gap_eV": 1.41, "growth_for_these_energies": {"favours_the_defect": "most", "chemical_potentials_from_elements_at_0_K_eV": {"Se": -1.45}, "in_equilibrium_with": ["the phases into which the crystal would decompose, in its place", "elemental Cd", "solid CdSe from the Materials Project"]}, "opposite_growth": {"chemical_potentials_from_elements_at_0_K_eV": {"Se": -0.7}, "in_equilibrium_with": ["the phases into which the crystal would decompose, in its place", "elemental As", "solid InAs from the Materials Project", "solid CdSe from the Materials Project", "solid CdIn₂Se₄ from the Materials Project"], "adds_to_formation_energy_eV": 0.75}, "capture_of_a_carrier": {"charge_before": 1, "captures": "hole", "zero_phonon_line_eV": 0.25, "relaxation_energy_eV": 0.53, "mean_phonon_energy_meV": 8, "huang_rhys_factor": 65.0, "classical_barrier_to_nonradiative_capture_eV": 0.04, "emission_peak_if_radiative_eV": null, "emission_width_at_300_K_eV": null}}, "structure": {"cell": {"a": 4.299, "c": 52.852}, "sites": [["Cd", "3a", 0, 0, 0], ["In", "3a", 0, 0, 0.1983], ["In", "3a", 0, 0, 0.3986], ["In", "3a", 0, 0, 0.5978], ["In", "3a", 0, 0, 0.7984], ["As", "3a", 0, 0, 0.049], ["As", "3a", 0, 0, 0.2484], ["As", "3a", 0, 0, 0.4488], ["As", "3a", 0, 0, 0.8486], ["Se", "3a", 0, 0, 0.6474]], "relaxed_in": "r²SCAN+rVV10", "starting_structure": "a calculated one, made by putting other elements into a structure from the Materials Project or the Crystallography Open Database and relaxing it with the learned potential PET-OMat"}, "ground_state": {"method": "r²SCAN+rVV10", "program": "our DFT code", "energy_above_hull_meV_per_atom": 8, "magnetic_order": "none"}, "notes_on_the_results": {"notes": ["Charges from +2 to −2 were calculated, in a supercell of 70 atoms whose images lie 11.4 Å apart. There, at one mean-value k-point, away from Γ, VASP relaxed 13 defect structures with PBEsol, and then, with r²SCAN+rVV10, the best at each charge that the defect held. A relaxation stops, often at its first step in the second functional, once it is predicted to gain under 4 meV more in the first or 8 meV in the second, and that gain is counted. One that runs out of steps may have up to 50 meV left. The size correction (after Kumagai and Oba) uses a static permittivity of 12.9 to 13.0 by axis, from our DFT code's perturbation theory with r²SCAN. That functional gives this crystal a direct gap of only 0.16 eV, so the permittivity is a rough one, from a coarse k-mesh that avoids the points of high symmetry.", "Aligned by the mean electrostatic potential, HSE06's valence-band top lies 0.14 eV below r²SCAN+rVV10's, and its conduction-band bottom 0.16 eV above r²SCAN+rVV10's, whose gap is 0.13 eV with the supercell's settings. Unless it is said below, a deep level stays put while those edges move, so its depth changes by that edge's shift.", "The level (+2/0) takes more than one electron at once (negative U), and there the charge +1 lies 0.18 eV higher.", "At a charge of +2, its nearest In (at first 2.62 Å away) moves about 0.5 Å outwards, and its 3 nearest Cd (at first 2.68 Å away) move about 0.6 Å outwards. At a charge of 0, its nearest In (at first 2.62 Å away) moves about 0.7 Å inwards, and its 3 nearest Cd (at first 2.68 Å away) move by up to 0.5 Å outwards and 0.6 Å inwards.", "These energies put the crystal 8 meV per atom above its competing phases of other formulas, which is within the functional's error, so it is taken as level with them, which narrows the chemical potentials' range or fixes them.", "At a charge of +1 the defect can capture a hole from the valence-band top, which frees 0.25 eV. The atoms then move, by 10.7 amu^½ Å in mass-weighted distance, and give 0.53 eV to phonons, which is more than that, so it gives off no light. By the forces that set off that motion, the phonons' mean energy is 8 meV, and so the Huang–Rhys factor is 65. The two states' parabolas cross 0.04 eV up, which is the classical barrier to capture without light. Any error in HSE06's gap passes into these energies. This capture is at the level (+2/+1), 0.25 eV above the valence-band top and 0.18 eV below the conduction-band bottom. That isn't among the levels above, since the state at a charge of +1 misses being stable by 0.18 eV where it comes nearest. In that state, with one unpaired electron and 42% of the atoms' spin on one In, its nearest In (at first 2.62 Å away) moves about 0.35 Å inwards, and its 3 nearest Cd (at first 2.68 Å away) move about 0.45 Å outwards. Stiff modes rule the phonons' mean energy, so the Huang–Rhys factor is a lower bound. In our tests in GaN, this method's emission peaks were 0.15 to 0.9 eV too low.", "That near the valence-band top, and at so high a charge, (+2/0) may not lie in the gap at all, given the error of the correction for the cell's size. Not every starting structure settled in the search for a distortion that traps an electron at a charge of +2, so a lower state at a charge of +1 may have been missed.", "With the Fermi level at the valence-band top, the formation energy is 3.45 eV at a charge of −2. By these runs that charge is never stable, and in a larger cell the defect may not keep it.", "The level (+2/0) lies inside r²SCAN's own valence band, and would leave the gap if it moved with that edge to HSE06's.", "The remaining notes are on the crystal's structure and ground state.", "In r²SCAN+rVV10, a gap as narrow as this crystal's is often half the real one, or less."]}, "run_times": {"this_property": ["Our DFT code, r²SCAN single point, 2 runs (10 atoms): 9 s (49 k-points) and 22 s (169 k-points) on 4 vCPUs (AMD EPYC).", "Our DFT code, r²SCAN single point with band energies, 3 runs (10 atoms, 100 k-points): from 14 s (bands at 8 k-points) to 24 s (bands at 55 k-points) on 4 vCPUs (AMD EPYC), summing to 55 s.", "Our DFT code, HSE06 single point (10 atoms, 64 k-points): 96 s on 16 vCPUs (Intel Xeon).", "Our DFT code, HSE06 single point with band energies (10 atoms, 64 k-points, bands at 3 k-points): 1.9 min on 16 vCPUs (Intel Xeon 6975P-C).", "Our DFT code, r²SCAN single point with band energies (10 atoms, 100 k-points, bands at 4 k-points): 31 s on 4 vCPUs (Intel Xeon Platinum 8124M).", "Our DFT code, r²SCAN DFPT permittivity and Born charges with their ground state (10 atoms, 25 k-points): 6.9 min on 4 vCPUs (AMD EPYC).", "Our DFT code, r²SCAN DFPT Γ-point phonons with their ground state (10 atoms, 25 k-points): 43 min on 4 vCPUs (Intel Xeon Platinum 8488C).", "pydefect, finite-size charge corrections, 19 runs: 2 to 4 s each on 4 vCPUs, summing to 46 s.", "Its runs, timed or not, include those on the perfect crystal, and any on an element, but not those behind its hull of competing phases."]}}